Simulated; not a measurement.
{"formula": "C15H14N2O6", "space_group": "P-1", "property": "Bader charges", "method": {"name": "r²SCAN+rVV10, with Bader's analysis of the density", "program": "our DFT code", "known_error": "In our tests on over 100 crystals, our DFT code's and VASP's mean charges of an element differed by 0.01 e in the median, and by about 0.3 e at most, in perchlorates, where our DFT code's match a calculation with all the electrons."}, "notes": ["Sites are numbered by element in the order of the structure's list, and are given only where an element's atoms differ by 0.05 e or more.", "A Bader charge is not an oxidation state: in a salt it's usually smaller, and in an alloy it also counts how the atoms share the space.", "Our own script averages the atoms' charges, and gives any maximum of the density on a bond between two like atoms of a non-metal or metalloid to those atoms.", "The remaining notes are on the crystal's structure and ground state.", "In a crystal of molecules, the gap in r²SCAN+rVV10 was typically 35 to 45% narrower than by G₀W₀ in our tests."], "structure": {"cell": {"a": 7.126, "b": 8.954, "c": 10.992, "alpha": 73.4, "beta": 80, "gamma": 74.29}, "sites": [["C", "2i", 0.0131, 0.2152, 0.3863], ["C", "2i", 0.0684, 0.7107, 0.5159], ["C", "2i", 0.0751, 0.881, 0.653], ["C", "2i", 0.2317, 0.8391, 0.0357], ["C", "2i", 0.2491, 0.7352, 0.4526], ["C", "2i", 0.2481, 0.6178, 0.2756], ["C", "2i", 0.2545, 0.9041, 0.5889], ["C", "2i", 0.2617, 0.4069, 0.8864], ["C", "2i", 0.3407, 0.8332, 0.4893], ["C", "2i", 0.3973, 0.2386, 0.9234], ["C", "2i", 0.4002, 0.5677, 0.1718], ["C", "2i", 0.4019, 0.471, 0.774], ["C", "2i", 0.4204, 0.7145, 0.0542], ["C", "2i", 0.4275, 0.187, 0.7976], ["C", "2i", 0.4529, 0.3444, 0.6955], ["H", "2i", -0.0071, 0.6367, 0.4904], ["H", "2i", 0.0042, 0.9374, 0.7292], ["H", "2i", 0.0053, 0.9071, 0.9453], ["H", "2i", 0.1221, 0.4074, 0.8582], ["H", "2i", 0.1527, 0.219, 0.7658], ["H", "2i", 0.2318, 0.4717, 0.9608], ["H", "2i", 0.3262, 0.9782, 0.6184], ["H", "2i", 0.345, 0.1528, 1.0052], ["H", "2i", 0.3571, 0.5942, 0.7187], ["H", "2i", 0.3655, 0.4717, 0.1443], ["H", "2i", 0.3626, 0.3722, 0.6176], ["H", "2i", 0.4431, 0.9104, 0.2073], ["H", "2i", 0.4576, 0.6696, 0.9686], ["H", "2i", 0.4811, 0.8522, 0.4408], ["O", "2i", 0.0723, 0.6241, 0.2845], ["O", "2i", 0.1264, 0.8164, 0.959], ["O", "2i", 0.1789, 0.9482, 0.0905], ["O", "2i", 0.2583, 0.2082, 0.2191], ["O", "2i", 0.2682, 0.1312, 0.7806], ["O", "2i", 0.3036, 0.2856, 0.379], ["N", "2i", 0.2045, 0.2383, 0.3236], ["N", "2i", 0.3411, 0.661, 0.3546]], "relaxed_in": "r²SCAN+rVV10", "starting_structure": "a measured one from the Crystallography Open Database"}, "values": {"mean_charges_e": {"C": 0.31, "H": 0.15, "O": -0.98, "N": -0.47}, "charges_of_unlike_sites_e": {"C1": 0.22, "C2": 0.04, "C3": 0.02, "C4": 1.67, "C5": 0.4, "C6": 1.49, "C7": 0.0, "C8": -0.02, "C9": -0.02, "C10": 0.01, "C11": 0.0, "C12": 0.02, "C13": 0.01, "C14": 0.53, "C15": 0.32, "H1": 0.14, "H2": 0.13, "H3": 0.66, "H4": 0.05, "H5": 0.61, "H6": 0.02, "H7": 0.1, "H8": 0.08, "H9": 0.06, "H10": 0.06, "H11": 0.06, "H12": 0.07, "H13": 0.05, "H14": 0.08, "O1": -1.26, "O2": -1.22, "O3": -1.26, "O4": -0.49, "O5": -1.17, "O6": -0.5, "N1": 0.36, "N2": -1.31}, "mean_basin_volumes_Å3": {"C": 8.2, "H": 5.4, "O": 16.7, "N": 9.4}}, "ground_state": {"method": "r²SCAN+rVV10", "program": "our DFT code", "energy_above_hull_meV_per_atom": 288, "magnetic_order": "none"}, "run_times": {"this_property": ["Our DFT code, r²SCAN+rVV10 single point with Bader charges (74 atoms, 72 k-points): 76 s on 16 vCPUs (Intel Xeon)."]}}